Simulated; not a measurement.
{"formula": "ZrCo3", "space_group": "R-3m", "property": "magnetic ground state among collinear orders", "method": {"name": "r²SCAN", "program": "dft", "known_error": "On metals of V to Ni other than oxides and halides in our tests, it told rightly whether a magnet has a net moment or is an antiferromagnet in 82 of 96, made strong magnets' net moments 14% too large on average, and gave moments to 13 of 22 that have no magnetic order. Its competing phases and elements may have used any of our builds. Put on one zero, their energies agreed within 0.13 meV per atom in nine of ten, but about one magnetic run in fifty ended in another state."}, "notes": ["The moments are spins alone, and a site's is that within a sphere whose radius is about 0.4 of its atom's shortest bond.", "A label such as Zr1 counts that element's sites, in the structure's order.", "Moments that are too large can reverse the polarisation's sign, as they do in iron.", "r²SCAN puts the magnetic metals Cr, Fe and Co too low in energy beside many of their compounds, so one that has been made can seem unstable, most of all where that element is among its competing phases.", "In our tests r²SCAN made most magnetic metals' net moments too large, a few by over half. A weak moment can be several times too large, and even a large one may not be real."], "caution": "Some of these results are doubtful; see the notes after them.", "structure": {"cell": {"a": 4.833, "c": 23.769}, "sites": [["Zr", "3a", 0, 0, 0], ["Zr", "6c", 0, 0, 0.1401], ["Co", "3b", 0, 0, 0.5], ["Co", "6c", 0, 0, 0.3308], ["Co", "18h", 0.1682, 0.8318, 0.2502]], "relaxed_in": "r²SCAN", "starting_structure": "a calculated one from the Alexandria database"}, "values": {"magnetic_order": "ferromagnetic", "kind_of_order_is_decided_in_this_method": true, "net_moment_μB_per_formula_unit": 3.68, "magnetisation_T": 0.8, "site_moments_μB": {"Zr1": -0.4, "Zr2": -0.4, "Co1": 1.52, "Co2": 1.67, "Co3": 1.55}, "spin_polarisation_at_fermi_level_percent": -46, "list_of_orders": [{"order": "parallel spins", "energy_meV_per_magnetic_atom": 0}, {"order": "spins opposed in none of the Co2–Co3 pairs at 2.38 Å, none of the Co1–Co3 pairs at 2.42 Å and all of the Co2–Co3 pairs at 2.46 Å", "energy_meV_per_magnetic_atom": 33}, {"order": "spins opposed in none of the Co2–Co3 pairs at 2.38 Å, half of the Co1–Co3 pairs at 2.42 Å and all of the Co2–Co3 pairs at 2.46 Å", "energy_meV_per_magnetic_atom": 64}, {"order": "spins opposed in all of the Co2–Co3 pairs at 2.38 Å, none of the Co1–Co3 pairs at 2.42 Å and none of the Co2–Co3 pairs at 2.46 Å", "energy_meV_per_magnetic_atom": 71}]}, "ground_state": {"method": "r²SCAN", "program": "dft", "energy_above_hull_meV_per_atom": 49}, "notes_on_the_results": {"notes": ["By their coarse meshes of k-points, the list's energies can be several meV off.", "The polarisation is averaged over about 0.1 eV, and is negative since it favours the minority spin.", "The opposed moments on Zr are too small to count in the order's name, and over 0.5 μB they would make it ferrimagnetic.", "This is the lowest state found from 15 collinear starts. The list's distances and energies, per Co, are from rougher runs with fewer k-points, on the structure relaxed from parallel spins. With the two compared states relaxed and with the full k-points, the best other state lies 31 meV per Co higher. The list leaves out further states, from +67 up."]}}